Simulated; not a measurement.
{"subject": "Diffusion of one Nb adatom on Ag(111)", "series": ["Adatoms on Ag(111), in which the adatom changes", "Nb adatoms on metals' close-packed faces, in which the substrate's metal changes"], "substrate": "The cell has Ag₆₄ and one adatom, in 11.53 × 11.53 Å at 60°, and is 22.6 Å high. It was cut from the fcc crystal (a = 4.077 Å in r²SCAN+rVV10), with close-packed rows along x, and its lowest 32 atoms are held. The clean slab was relaxed in each semilocal method, also from one random shake, which found nothing lower by over 0.02 eV. No other reconstruction was tried, whatever the real face does.", "method": {"r²SCAN+rVV10": "Plane-wave PAW in the DFT code, with a cutoff of 450 eV (the middle of a smooth one), 3 × 3 k-points centred on Γ, Gaussian smearing of 0.15 eV extrapolated to zero, and a dipole correction. Spin is collinear, with a free moment. Each site and saddle is converged to 0.03 eV/Å on DFT's own forces, and each saddle's DFT curvature along its path is negative or nearly zero, unless a doubt says otherwise. Forces had an SCF tolerance of 1e-6 eV an atom, which is looser than the default. Each energy had the default, and the program's search for lower electronic states.", "PBEsol": "Converged in the same way at its own lattice constant (-0.6%), with a cutoff of 420 eV. Its points began at r²SCAN+rVV10's, and it had no search of its own for other sites or paths.", "RPBE": "Converged in the same way at its own lattice constant (+3.3%), with a cutoff of 420 eV. Its points began at r²SCAN+rVV10's, and it had no search of its own for other sites or paths.", "search": "The learned potential PET-MAD-S v1.6.0 and then PET-OMat-S v1.0.0, corrected to this case's 15 r²SCAN+rVV10 points, proposed the structures. From 6 unlike places it found 2 sites and traced 1 path between sites, and 6 exchanges with one surface atom, of which DFT followed the lowest if it came within about 0.6 eV of the hops. Every energy here is DFT's, but which sites a saddle joins, and the stability of each point in other directions, rest on that corrected potential. An exchange that DFT didn't follow can still end far below the adatom's lowest site.", "left_out": "The energies have no zero-point or thermal part, and no spin–orbit coupling. The cell is neutral, and the surface has no defects but those named."}, "known_errors": ["Against 87 measured barriers on flat faces, mostly of metals, r²SCAN+rVV10's median error is 26% (0.08 eV), more often too high than too low, which misses our mark of 20%. Between cases that share an adatom or a substrate and differ by over 0.1 eV, it has the right order in 169 of 186 pairs, with a mean error of 47% of the mean difference. The measurements have errors too, and those of different laboratories sometimes differ severalfold. On the 67 that all three have, the median errors are 25% in r²SCAN+rVV10, 26% in PBEsol and 19% in RPBE.", "Against 26 measured adsorption energies of metal atoms, nearly all on metals, r²SCAN+rVV10's median error is 26% (0.53 eV; always guessing the measured median gives 15%), and it binds too strongly in 21. That misses our mark of 10%.", "A harder search from other starts, begun on another potential, was made for 24 random cases of this sort. It changed none of 31 barriers by over 0.03 eV, and 2 more had a value in only one of the searches. Rearranged structures are only met by chance, and it met one over 0.1 eV below the usual search's lowest in 1 of those cases. In one its lowest site was 1.6 eV (20%) higher.", "In 15 random cases on flat metals, two more layers with a finer k-mesh and more vacuum changed barriers by a mean of 0.01 eV (2% of their mean size) and at most 0.03 eV, and adsorption energies by a mean of 0.04 eV (1% or less of their mean size) and at most 0.14 eV. In 1 case the larger cell gave no barrier. In one more the two cells' lowest sites were unlike structures, 2.8 eV apart.", "In 11 random cases on flat metals, a wider cell changed barriers by a mean of 0.01 eV (3% of their mean size) and at most 0.07 eV, and adsorption energies by a mean of 0.04 eV (1% of their mean size) and at most 0.11 eV. In one more the two cells' lowest sites were unlike structures, 1.1 eV apart."], "meanings": "An adsorption energy is from the clean slab and the free atom, and is negative where the atom binds. A barrier for hopping is the highest saddle on the lowest route that was found from the adatom's lowest site to a copy of it, less that site's energy. A structure counts as rearranged, and not as a site, if an atom of the slab has left its place, or if the adatom lies over 2 Å below where it would touch the slab from above (by covalent radii).", "energies_eV": {"barrier for hopping, in the easiest direction": {"r²SCAN+rVV10": 0.019, "PBEsol": 0.021, "RPBE": 0.014}, "adsorption energy": {"r²SCAN+rVV10": -2.559, "PBEsol": -3.093, "RPBE": -2.148}}, "agreement_between_methods": ["The barrier for hopping spans 0.007 eV among these 3 methods, or 39% of their mean size.", "The adsorption energy spans 0.945 eV among these 3 methods, or 36% of their mean size.", "They agree on the sign of each energy that more than one of them gives."], "rates_per_second": {"about": "At 25, 100, 250 and 400 °C, for crossing one copy of that saddle from the site that its barrier counts from, by transition-state theory with no tunnelling or recrossing. Every method takes r²SCAN+rVV10's prefactors, which treat the adatom alone, on a held slab, as a quantum harmonic oscillator. The prefactors haven't been checked against measurements, and an error of 0.1 eV in a barrier changes a rate 49-fold at 25 °C and 5.6-fold at 400 °C.", "hopping, in the easiest direction": {"prefactor": "1.4e12, 1.4e12, 1.4e12, 1.4e12 (from vibrations of 1.8, 1.8 and 4.0 THz at the site, and 2.3 and 4.0 THz across the saddle)", "note": "The barrier is under 3 kT from 25 °C in r²SCAN+rVV10, PBEsol and RPBE. The motion is then no longer by separate hops, and the rate is only a scale.", "r²SCAN+rVV10": "6.7e11, 7.7e11, 9.2e11, 1.0e12", "PBEsol": "6.2e11, 7.3e11, 8.8e11, 9.7e11", "RPBE": "8.1e11, 9.0e11, 1.0e12, 1.1e12", "fastest_over_slowest": "1.3, 1.2, 1.2, 1.1"}}, "routes_in_r²SCAN+rVV10": {"barrier for hopping, in the easiest direction": "Routes of this height span the whole plane. On the corrected potential one of them has 2 moves, of 1.7 and 1.7 Å, and advances by (2.9, 0.0) Å."}, "sites_and_saddles_in_r²SCAN+rVV10": {"lowest site": {"place": "an fcc hollow (above no atom of the second layer)", "nearest_neighbours_A": "3 Ag at 2.78", "height_over_the_clean_slab's_outermost_atom_A": 2.13, "most_displaced_atom_of_the_slab": "Ag, by 0.08 Å", "adatom's_Bader_charge_e": 0.55, "adatom's_Hirshfeld_moment_muB": 3.51, "cell's_moment_muB": 4.28, "change_in_the_work_function_eV": -0.68, "atoms_around_the_adatom_A": "Nb 0.00 0.00 0.00; Ag -1.49 -0.85 -2.18; Ag 1.49 -0.85 -2.18; Ag 0.00 1.73 -2.17; Ag 0.00 -3.28 -2.08; Ag -2.86 1.66 -2.08; Ag 2.86 1.66 -2.08"}, "saddle of the hop": {"energy_over_the_lowest_site_eV": 0.019, "place": "0.3 Å from a bridge", "nearest_neighbours_A": "2 Ag at 2.73, 1 Ag at 2.96", "height_over_the_clean_slab's_outermost_atom_A": 2.11, "most_displaced_atom_of_the_slab": "Ag, by 0.15 Å", "adatom's_Bader_charge_e": 0.55, "adatom's_Hirshfeld_moment_muB": 3.5, "cell's_moment_muB": 4.27, "change_in_the_work_function_eV": -0.68, "adatom's_rough_share_of_the_motion_along_the_path": 0.88, "atoms_around_the_adatom_A": "Nb 0.00 0.00 0.00; Ag -1.06 1.18 -2.22; Ag 0.50 -1.51 -2.22; Ag 1.86 1.07 -2.04; Ag -2.36 -1.36 -2.01; Ag 0.45 3.59 -2.09; Ag 3.34 -1.41 -2.09"}}, "clean_surface": {"work_function_eV": {"r²SCAN+rVV10": 4.53, "PBEsol": 4.61, "RPBE": 4.25}, "top_layer's_d_band_centre_from_the_Fermi_level_eV": {"r²SCAN+rVV10": {"Ag": -4.45}}}, "free_atom": {"moment_muB": {"r²SCAN+rVV10": 5.0, "PBEsol": 5.0, "RPBE": 5.0}, "has_fractional_occupations_in": ["PBEsol"]}, "run_times": ["r²SCAN+rVV10 relaxation of a bulk metal in the DFT code (1 atoms): 8 s on 8 vCPUs (AMD EPYC).", "r²SCAN+rVV10 relaxation of a clean slab (64 atoms): 305 s on 16 vCPUs (AMD EPYC).", "search for sites and paths on the learned potential PET-MAD-S v1.6.0 (65 atoms): 507 s on 8 vCPUs (AMD EPYC).", "r²SCAN+rVV10 single points that steer the search in the DFT code, 6 runs (65 atoms): 135 to 276 s each on 16 vCPUs (AMD EPYC, AMD EPYC 9755, Intel Xeon).", "search for sites and paths on the learned potential PET-OMat-S v1.0.0, corrected to the DFT points so far, 3 runs (65 atoms): 87 to 269 s each on 8 vCPUs (AMD EPYC, Intel Xeon).", "r²SCAN+rVV10 points that settle a minimum, and its search for lower states, in the DFT code, 2 runs (65 atoms): 490 to 604 s each on 16 vCPUs (Intel Xeon).", "r²SCAN+rVV10 points that settle a saddle, and its search for lower states, in the DFT code (65 atoms): 548 s on 16 vCPUs (AMD EPYC).", "r²SCAN+rVV10 single point of a clean slab, with the search for lower states, in the DFT code (64 atoms): 282 s on 16 vCPUs (AMD EPYC).", "r²SCAN+rVV10 states of a free atom in the DFT code (1 atoms): 89 s on 8 vCPUs (AMD EPYC).", "r²SCAN+rVV10 single points for the adatom's vibrations in the DFT code, 2 runs (65 atoms): 934 to 1,116 s each on 16 vCPUs (AMD EPYC 9755).", "PBEsol relaxation of a bulk metal in the DFT code (1 atoms): 8 s on 8 vCPUs (AMD EPYC).", "PBEsol relaxation of a clean slab, 2 runs (64 atoms): 17 to 150 s each on 16 vCPUs (AMD EPYC).", "PBEsol single point of a clean slab, with the search for lower states, in the DFT code (64 atoms): 175 s on 16 vCPUs (AMD EPYC).", "PBEsol states of a free atom in the DFT code (1 atoms): 28 s on 8 vCPUs (AMD EPYC).", "PBEsol points that settle a minimum, and its search for lower states, in the DFT code, 2 runs (65 atoms): 240 to 509 s each on 16 vCPUs (AMD EPYC, Intel Xeon).", "PBEsol points that settle a saddle, and its search for lower states, in the DFT code (65 atoms): 382 s on 16 vCPUs (AMD EPYC).", "RPBE relaxation of a bulk metal in the DFT code (1 atoms): 8 s on 8 vCPUs (AMD EPYC).", "RPBE relaxation of a clean slab, 2 runs (64 atoms): 17 to 169 s each on 16 vCPUs (AMD EPYC).", "RPBE single point of a clean slab, with the search for lower states, in the DFT code (64 atoms): 179 s on 16 vCPUs (AMD EPYC).", "RPBE states of a free atom in the DFT code (1 atoms): 17 s on 8 vCPUs (AMD EPYC).", "RPBE points that settle a minimum, and its search for lower states, in the DFT code, 2 runs (65 atoms): 292 to 294 s each on 16 vCPUs (AMD EPYC).", "RPBE points that settle a saddle, and its search for lower states, in the DFT code (65 atoms): 360 s on 16 vCPUs (AMD EPYC)."]}